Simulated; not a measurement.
{"formula": "PtCr2Te6", "space_group": "P-31m", "property": "magnetocrystalline anisotropy and orbital moments", "method": {"name": "r²SCAN with spin–orbit coupling, in the projected form, by second variation, summed by tetrahedra", "program": "dft", "known_error": "On 20 ferromagnetic metals in our tests, given their measured structures and orders, it had the measured easy direction for 16 and the anisotropy constant within a factor of two for 10, but another order can reverse its sign. r²SCAN has no unique form for spins that can tilt. On 60 random magnets with small cells, in the DFT code but with smearing, older PAW data and coarser k-meshes, the spin–orbit part in its multicollinear form, which we trust less, differed from the projected form's by a median of 21%, and had the other sign for 6. In the projected form, second variation came within 10% of self-consistent runs for 56 of the 58 of those that had both."}, "notes": ["These values belong to the calculated collinear order, which may well not be the real one, and another order would have others.", "With so heavy an element, second variation can be a third off a self-consistent result.", "The anisotropy is for 0 K, and includes the dipolar energy. We haven't tested the orbital moments against measurements.", "The remaining notes are on the crystal's structure and ground state.", "r²SCAN+rVV10 can give a metal moments that are too large, or that the real one lacks, and can choose the wrong order."], "structure": {"cell": {"a": 6.813, "c": 5.835}, "sites": [["Pt", "1a", 0, 0, 0], ["Cr", "2c", "1/3", "2/3", 0], ["Te", "6k", 0.3324, 0, 0.2516]], "relaxed_in": "r²SCAN+rVV10", "starting_structure": "a calculated one from the Alexandria database"}, "values": {"anisotropy_constant_MJ_per_m3": -3.25, "anisotropy_energy_meV_per_magnetic_atom": -2.4, "easy_plane_at_right_angles_to": "c", "direction_is_clear_of_the_k_point_error": true, "orbital_moments_μB": {"spins along c": {"Pt": 0.011, "Cr": 0.008, "Te": 0.016}, "spins along [1 −1 0]": {"Pt": 0.003, "Cr": 0.001, "Te": 0.015}}}, "ground_state": {"method": "r²SCAN+rVV10", "program": "dft", "energy_above_hull_meV_per_atom": 26, "magnetic_order": "antiferromagnetic"}, "notes_on_the_results": {"notes": ["In the calculated order, spins are parallel out to 3.93 Å, and opposed in all of the Cr–Cr pairs at 5.84 Å and in none at 6.81 Å. The real crystal's pattern can be another.", "Spin–orbit coupling is added to the collinear state by second variation. In r²SCAN the spin moments within atomic spheres are Pt ±0.04, Cr ±3.06, Te ±0.11 μB.", "The spins lie in the plane at right angles to c. Along c they cost 2.38 meV per magnetic atom more, so K = −3.25 MJ/m³, to within about 0.32 from the k-points and how they are summed.", "In meV per magnetic atom, the energy along [1 −1 0] less that along c is made of −1.87 from spin–orbit coupling in second variation with smearing, −0.47 from removing the smearing and −0.04 from the dipolar fields between the atoms (without a sample's shape). Half the change in each element's spin–orbit energy is Pt +0.11, Cr +0.02, Te −0.60. That splits what two elements cause together equally between them, and would add up to the first part if second order were exact. Here the shares add up to −0.46, which is far from it, so they are at best a rough guide to which element causes the anisotropy.", "Orbital moments are means over a site's atoms, projected on orthogonalised (Löwdin) atomic orbitals, in second variation, and positive where parallel to the atom's spin.", "The dipolar part is summed over the spin density of the run without spin–orbit coupling. It leaves out each atom's field on itself, taking an atom to be all the points that lie nearest to it.", "In its projected form, r²SCAN sees the spin density only along the direction that is being tested, so a tilt of the spins away from that direction has no exchange field.", "By the DFT code's own check, second variation's spin–orbit part may be off even in sign, through terms of higher order in the coupling or too coarse a k-mesh.", "The finest k-mesh has 3,888 points. The directions' energies are summed on it by tetrahedra, which have no smearing but converge more slowly with the k-mesh. The density, the spin and orbital moments and the elements' shares have a Gaussian smearing of 0.1 eV. The PAW data and the cutoff, of 627 eV, are the defaults of the DFT code."]}, "run_times": {"this_property": ["r²SCAN single point (18 atoms, 144 k-points, spin-polarised): 54 s on 8 vCPUs (Intel Xeon).", "NumPy and SciPy, dipolar sum over the spin density: 20 s on 8 vCPUs (Intel Xeon).", "r²SCAN single point with force-theorem magnetic anisotropy, continued from the converged state, 2 runs (18 atoms, 144 k-points, spin-polarised): 7.2 min (1,152-point k-mesh for the non-self-consistent bands) and 15 min (3,888-point k-mesh for the non-self-consistent bands) on 8 vCPUs (Intel Xeon).", "Together these used 3.1 vCPU-hours."]}}